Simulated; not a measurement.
{"formula": "Cs2BaIn2Br6", "space_group": "C2/m", "property": "effective masses", "method": {"name": "r²SCAN+rVV10 without spin–orbit coupling or phonons, as the bare bands' conductivity masses, averaged over each edge's carriers at 300 K", "program": "The DFT code and BoltzTraP2 26.3.1", "known_error": "In our tests against HSE06 with spin–orbit coupling, r²SCAN's mean masses were 8% off for the electrons of 12 semiconductors and 13% off for the holes of nine, which were mostly too light."}, "notes": ["A carrier's mass is the harmonic mean over directions.", "The distance to the next band is the least at one k-point, among the states within 0.1 eV of the edge.", "Spin–orbit coupling on its heavy atoms can change the masses markedly.", "The remaining notes are on the crystal's structure and ground state.", "The gap of a halide in r²SCAN+rVV10 is typically 25 to 35% too narrow, by our tests."], "values": {"electron_mass_mₑ": 0.91, "electron_masses_by_direction_mₑ": {"at 2° from the normal to the bc plane": 0.37, "at 2° from c": 2.2, "along b": 6.4}, "electron_density_of_states_mass_mₑ": 1.9, "effective_density_of_conduction_states_at_300_K_per_cm3": 6.4e+19, "conduction_bottom_at": "Γ", "distance_to_the_next_conduction_band_eV": 0.38, "hole_mass_mₑ": 1.4, "hole_masses_by_direction_mₑ": {"at 10° from the normal to the bc plane": 0.59, "at 10° from c": 4.7, "along b": 4.8}, "hole_density_of_states_mass_mₑ": 2.1, "effective_density_of_valence_states_at_300_K_per_cm3": 7.5e+19, "valence_top_at": "Γ", "distance_to_the_next_valence_band_eV": 0.79}, "structure": {"cell": {"a": 15.737, "b": 8.046, "c": 7.987, "beta": 108.68}, "sites": [["Cs", "4i", 0.2756, 0, 0.7967], ["Ba", "2a", 0, 0, 0], ["In", "4i", 0.3932, 0, 0.4342], ["Br", "4i", 0.1928, 0, 0.305], ["Br", "8j", 0.0967, 0.2603, 0.8232]], "relaxed_in": "r²SCAN+rVV10", "starting_structure": "a calculated one from the Alexandria database"}, "ground_state": {"method": "r²SCAN+rVV10", "program": "dft", "energy_above_hull_meV_per_atom": 109, "magnetic_order": "none"}, "run_times": {"this_property": ["r²SCAN+rVV10 single point with band energies, 5 runs (11 atoms, 24 k-points): from 10 s (bands at 40 k-points) to 29 s (bands at 278 k-points) on 16 vCPUs (Intel Xeon), summing to 1.8 min.", "BoltzTraP2, band interpolation and Boltzmann transport (11 atoms, 3 bands, 555 irreducible k-points): 3 s on 4 vCPUs (AMD EPYC).", "Together these used 28 vCPU-minutes."]}}